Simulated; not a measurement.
{"formula": "GdFeO3", "space_group": "Pnma", "property": "relaxed structure and ground state", "method": {"name": "AM05", "program": "VASP 6.6.1", "in_general": "The crystal is relaxed with density functional theory in VASP, a plane-wave PAW code, using AM05, a GGA functional, with spin. DFT starts from a learned potential's guess (PET-MAD or PET-OMat) where that lies near the starting structure, and from the starting structure too where the guess goes far. A few collinear magnetic orders are tried wherever a moment survives, and the relaxation keeps the starting symmetry unless such an order lowers it. All this is at 0 K, for perfectly ordered crystals, without zero-point energy, spin–orbit coupling, a Hubbard U or long-range dispersion forces. VASP gives the energies, forces and stresses, and our own optimiser moves the atoms and the cell, with the stress corrected for the finite cutoff.", "caveats": ["The ground state's runs didn't search the filling of the open d or f shell, so a state of lower energy, perhaps with a gap, may have been missed."]}, "values": {"volume_Å3_per_atom": 10.81, "density_g_per_cm3": 8.02, "band_gap_eV": 0.0, "magnetic_order": "antiferromagnetic", "net_spin_moment_μB_per_formula_unit": 0.0, "largest_atomic_spin_moment_μB": 6.78}, "structure": {"cell": {"a": 5.556, "b": 7.472, "c": 5.208}, "sites": [["Gd", "4c", 0.0711, 0.25, 0.4817], ["Fe", "4a", 0, 0, 0], ["O", "4c", 0.4799, 0.25, 0.5873], ["O", "8d", 0.197, 0.5464, 0.6989]], "relaxed_in": "AM05", "starting_structure": "a measured one from the Crystallography Open Database", "before_relaxation": {"space_group": "Pnma", "cell": {"a": 5.609, "b": 7.669, "c": 5.349}, "sites": [["Gd", "4c", 0.0629, 0.25, 0.4846], ["Fe", "4a", 0, 0, 0], ["O", "4c", 0.4569, 0.25, 0.6116], ["O", "8d", 0.1979, 0.5521, 0.696]]}}, "measured": ["Measured at an unlisted temperature: a = 5.609 Å, b = 7.669 Å and c = 5.349 Å (Blasco et al., Journal of Solid State Chemistry 179, 898, 2006; COD 1528359). The relaxed volume is 6.0% smaller. In the measured cell, the relaxed fractional coordinates put every atom within 0.19 Å of its measured place."], "notes_on_the_results": {"notes": ["Relaxed GdFeO₃: space group Pnma, 20 atoms in the primitive cell, 10.81 Å³ per atom, 8.02 g/cm³", "Neighbours: Gd has 8 O at 2.30 to 2.58 Å [1 more O at 3.01 Å]. Fe has 6 O (2 at 1.93, 2 at 1.94 and 2 at 2.01 Å) [FeO₆ octahedron]. O1 has 2 Fe at 1.93 Å (152° apart) and 2 Gd at 2.30 and 2.34 Å. O2 has 2 Fe at 1.94 and 2.01 Å (149° apart) and 3 Gd (1 at 2.33, 1 at 2.48 and 1 at 2.58 Å). The shortest Gd–Fe distance is 3.03 Å, Gd–Gd 3.68 Å and Fe–Fe 3.74 Å.", "Elemental O couldn't be calculated in AM05, so there is no formation energy.", "Magnetism: undecided, since the lowest states are too close to rank with confidence. One has a net moment of 9.9 μB per formula unit, and the results here are for another, which is antiferromagnetic, with no net moment. Fe spins are parallel out to 3.74 Å, and opposed in half of the Fe–Fe pairs at 3.81 Å and in all at 5.21 Å. Gd spins are opposed in half of the Gd–Gd pairs at 3.68 Å and in none at 3.82 Å. The spins form (001) layers 2.6 Å apart, two up and two down. The pairs of Fe spins that O bridges at over 140° are Fe–O–Fe at 3.74 Å (152°), all parallel; and Fe–O–Fe at 3.81 Å (149°), half opposed. The moments within atomic spheres, whose radii are about 0.4 of each atom's shortest bond and so grow with it, are Gd ±6.78; Fe ±2.52; O1 ±0.10; O2 ±0.09 and 0.00 μB.", "This is the lowest state found from 18 collinear starts. On the structure relaxed from parallel spins, rougher runs with fewer k-points give the states these energies in meV per Gd or Fe atom, by the share of pairs that are opposed: parallel, 0; half of Fe–Fe at 3.73 Å, none at 3.79 Å, none at 5.49 Å and 1/4 of Fe–Gd at 3.16 Å, +5.6; this order (none of Fe–Fe at 3.73 Å, half at 3.79 Å, none at 5.49 Å and half of Fe–Gd at 3.16 Å), +9.0; all of Fe–Fe at 3.73 Å, all at 3.79 Å, none at 5.49 Å and half of Fe–Gd at 3.16 Å (3.3 μB on Fe), +43; Fe opposed to Gd (none of Fe–Fe at 3.73 Å, none at 3.79 Å, none at 5.49 Å and all of Fe–Gd at 3.16 Å) (0.9 μB on Fe), +74. With each relaxed and with the full k-points, this state lies 2.3 meV per Gd or Fe atom below parallel spins. The list leaves out further states, from +22 up.", "This order shifts atoms by up to 0.03 Å, which is averaged out in the structure above. Before that averaging, Fe has 6 O at 1.91 to 2.04 Å; half of Gd has 8 O at 2.30 to 2.60 Å and half has 8 O at 2.30 to 2.57 Å.", "Band gap (AM05): none, so it is a metal. The density of states at the Fermi level, averaged over about 0.1 eV, is 0.59 per eV per atom."]}, "run_times": {"this_calculation": ["VASP, AM05 single point, 25 runs (spin-polarised): from 2.9 min (20 atoms, 24 k-points, light settings) to 4.2 h (40 atoms, 108 k-points) on 32 vCPUs, summing to 14 h.", "The learned potential PET-OMat, finite-difference Hessian to precondition DFT's relaxation, 8 runs: from 10 s to 12 s (both of those: 20 atoms) on 4 vCPUs, summing to 84 s.", "VASP, AM05 relaxation, 8 runs (spin-polarised): from 12 min (20 atoms, 54 k-points, 5 steps) to 4.7 h (40 atoms, 48 k-points, 7 steps) on 32 vCPUs, summing to 12 h.", "VASP, AM05 single point with band energies (40 atoms, 108 k-points, bands at 80 k-points, spin-polarised): 5.0 h on 32 vCPUs (Intel Xeon).", "Together these used 997 vCPU-hours."]}}